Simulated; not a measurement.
{"formula": "LaCo2Ga2", "space_group": "P4/nmm", "property": "magnetocrystalline anisotropy and orbital moments", "method": {"name": "r²SCAN with spin–orbit coupling, in the projected form, by second variation, summed by tetrahedra", "program": "dft", "known_error": "On 20 ferromagnetic metals in our tests, given their measured structures and orders, it had the measured easy direction for 16 and the anisotropy constant within a factor of two for 10, but another order can reverse its sign. r²SCAN has no unique form for spins that can tilt. On 60 random magnets with small cells, in the DFT code but with smearing, older PAW data and coarser k-meshes, the spin–orbit part in its multicollinear form, which we trust less, differed from the projected form's by a median of 21%, and had the other sign for 6. In the projected form, second variation came within 10% of self-consistent runs for 56 of the 58 of those that had both."}, "notes": ["The anisotropy is for 0 K, and includes the dipolar energy. We haven't tested the orbital moments against measurements.", "The remaining notes are on the crystal's structure and ground state.", "r²SCAN puts the magnetic metals Cr, Fe and Co too low in energy beside many of their compounds, so one that has been made can seem unstable, most of all where that element is among its competing phases.", "r²SCAN can give a metal moments that are too large, or that the real one lacks, and can choose the wrong order."], "caution": "The crystal's structure or ground state is in some doubt; see the notes after the results.", "values": {"anisotropy_constant_MJ_per_m3": 0.32, "anisotropy_energy_meV_per_magnetic_atom": 0.089, "easy_axis": "c", "hard_axis": "b", "direction_is_clear_of_the_k_point_error": true, "orbital_moments_μB": {"spins along c": {"La": -0.006, "Co1": 0.067, "Co2": 0.094}, "spins along a": {"La": -0.006, "Co1": 0.08, "Co2": 0.088}}}, "structure": {"origin_choice": 2, "cell": {"a": 4.222, "c": 10.041}, "sites": [["La", "2c", 0.25, 0.25, 0.2388], ["Co", "2a", 0.75, 0.25, 0], ["Co", "2c", 0.25, 0.25, 0.6354], ["Ga", "2b", 0.75, 0.25, 0.5], ["Ga", "2c", 0.25, 0.25, 0.8862]], "relaxed_in": "r²SCAN", "starting_structure": "a calculated one from the Open Quantum Materials Database"}, "ground_state": {"method": "r²SCAN", "program": "dft", "energy_above_hull_meV_per_atom": 199, "magnetic_order": "antiferromagnetic"}, "notes_on_the_results": {"notes": ["In the calculated order, spins are opposed in all of the Co1–Co1 pairs at 2.99 Å and in all of the Co2–Co2 pairs at 4.04 Å. An element's sites are numbered as they come in the structure. The real crystal's pattern can be another.", "Spin–orbit coupling is added to the collinear state by second variation. In r²SCAN the spin moments within atomic spheres are Co1 ±1.37, Co2 ±1.58 μB.", "The easiest direction is c. Spins along a cost 0.089 meV per magnetic atom more, and along b, the hardest, 0.104. The barrier between the first two is K = 0.318 MJ/m³, to within about 0.042 from the k-points and how they are summed. The order has less symmetry than the crystal, and these directions are for one of its domains.", "In meV per magnetic atom, the energy along a less that along c is made of +0.081 from spin–orbit coupling in second variation with smearing, +0.009 from removing the smearing and −0.001 from the dipolar fields between the atoms (without a sample's shape). Half the change in each element's spin–orbit energy is La +0.057, Co +0.032, Ga −0.013. That splits what two elements cause together equally between them, and would add up to the first part if second order were exact.", "Orbital moments are means over a site's atoms, projected on orthogonalised (Löwdin) atomic orbitals, in second variation, and positive where parallel to the atom's spin.", "The dipolar part is summed over the spin density of the run without spin–orbit coupling. It leaves out each atom's field on itself, taking an atom to be all the points that lie nearest to it. With touching spheres as the atoms, it would be −0.002 meV per magnetic atom, in place of −0.001.", "In its projected form, r²SCAN sees the spin density only along the direction that is being tested, so a tilt of the spins away from that direction has no exchange field.", "The finest k-mesh has 8,748 points. The directions' energies are summed on it by tetrahedra, which have no smearing but converge more slowly with the k-mesh. The density, the spin and orbital moments and the elements' shares have a Gaussian smearing of 0.1 eV. The PAW data and the cutoff, of 561 eV, are the defaults of the DFT code.", "The remaining notes are on the crystal's structure and ground state.", "Another structure of this formula, one from Alexandria in space group I4/mmm, lies 54 meV per atom below the crystal."]}, "run_times": {"this_property": ["r²SCAN single point (10 atoms, 324 k-points, spin-polarised): 82 s on 8 vCPUs (Intel Xeon).", "NumPy and SciPy, dipolar sum over the spin density: 9 s on 8 vCPUs (Intel Xeon).", "r²SCAN single point with force-theorem magnetic anisotropy, continued from the converged state, 2 runs (10 atoms, 324 k-points, spin-polarised): 7.3 min (2,592-point k-mesh for the non-self-consistent bands) and 14 min (8,748-point k-mesh for the non-self-consistent bands) on 8 vCPUs (Intel Xeon).", "Together these used 3.0 vCPU-hours."]}}